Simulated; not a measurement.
{"material": "amorphous Hf₀.₇La₀.₃O₁.₃₅N₀.₃₄ on GaN", "family": "amorphous insulators on GaN and silicon carbide", "design": {"channel": "GaN", "host": "Hf", "guest": "La", "share": 0.3, "nitrogen": 0.2}, "what": "one cell of amorphous Hf₀.₇La₀.₃O₁.₃₅N₀.₃₄", "formula": "Hf26La11N13O49", "method": "Quenched from the melt with the learned potential PET-MAD, which also gave the vibrations, and relaxed with its cell in r²SCAN (our DFT code). The gap with vibrations is from one snapshot, so its difference from the gap at rest is noisy. A gap is at Γ. It passes over one filled level for every 20 anions, and up to as many empty ones that are spread over fewer than ten atoms. The optical permittivity is from r²SCAN in VASP.", "check_against_measurements": {"summary": "Barriers for holes were compared with 18 photoemission values from three groups, mostly of simple oxides on GaN. A change of insulator within one group's values was 0.63 eV off, against 1.03 eV for predicting no change, but among the metal oxides alone it was hardly better than predicting no change. Barriers for electrons failed the same check (1.6 eV off, no better than no change), and oxynitrides, the interface's own dipole and the other properties are unchecked.", "properties": {"barrier for holes": {"bar": "missed, with an error in a change of 0.63 eV, where 0.5 was allowed and predicting no change gives 1.03", "least_change_taken_as_resolved": "0.65 eV"}}, "failed": {"barrier for electrons": "an error in a change of 1.63 eV, against a bar of 0.50 and 1.60 for predicting no change"}}, "known_limit": "Against 12 measured cases on GaN and SiC, ten of this method's conduction edges were within about 0.8 eV, as often high as low. MgO's was about 3 eV too low, and that of an oxide of Al and Ti 1.5 eV too high. So a change in the barrier for electrons between insulators was no better than predicting none.", "caveats": ["By our own rule, a cell is partly crystallised if its cations' strongest Bragg peak is over half a perfect crystal's. Glassy ones have 0.15 to 0.4 of it, and some lie between.", "The hybrid's gaps of these glasses can miss those of real films by about 2 eV either way. Silica's is 9.9 eV against a measured 8.9 (Afanas'ev and Stesmans, 2000), and MgO's barriers on GaN are 2.3 eV for holes and 0.1 for electrons, against a measured 1.2 and 2.8 (Supardan and colleagues, 2019)."], "quench_ps": 14.1, "partly_crystallised": false, "density_g_cm3": 8.456, "optical_permittivity_zz": 4.721, "gap_ev": {"r2scan": 3.396, "hse06": 4.226, "dielectric_dependent_pbe0": 4.663, "dielectric_dependent_pbe0_with_vibrations": 4.39}, "cations": {"Hf": {"anions_around": 5.962, "median_bond_angstrom": 2.121}, "La": {"anions_around": 7.0, "median_bond_angstrom": 2.554}}, "largest_force_left_ev_angstrom": 0.051, "structure_from_learned_potential": {"lattice_angstrom": [[11.192, 0.0, 0.0], [0.0, 11.192, 0.0], [0.0, 0.0, 11.192]], "sites_fractional": [["O", 0.1211, 0.6125, 0.5025], ["La", 0.1029, 0.9589, 0.8721], ["N", 0.1957, 0.3312, 0.2569], ["O", 0.0317, 0.4833, 0.8753], ["Hf", 0.3483, 0.2118, 0.273], ["La", 0.3642, 0.8702, 0.6053], ["N", 0.4654, 0.216, 0.4224], ["Hf", 0.2766, 0.5292, 0.5469], ["O", 0.6223, 0.722, 0.6619], ["O", 0.783, 0.4091, 0.7009], ["Hf", 0.6119, 0.1346, 0.5015], ["O", 0.6635, 0.062, 0.2903], ["O", 0.2561, 0.6411, 0.9176], ["O", 0.362, 0.0748, 0.6481], ["N", 0.4563, 0.4542, 0.5174], ["Hf", 0.3024, 0.7392, 0.3211], ["Hf", 0.3614, 0.973, 0.0835], ["Hf", 0.5494, 0.3832, 0.3736], ["N", 0.0948, 0.5464, 0.1337], ["Hf", 0.1505, 0.2675, 0.0821], ["O", 0.3449, 0.6517, 0.1529], ["O", 0.6106, 0.1945, 0.6724], ["La", 0.7719, 0.6138, 0.7777], ["Hf", 0.8464, 0.3295, 0.2512], ["N", 0.2281, 0.149, 0.417], ["O", 0.157, 0.8024, 0.7222], ["O", 0.5558, 0.3624, 0.8647], ["O", 0.4602, 0.1233, 0.1403], ["O", 0.3901, 0.9554, 0.9014], ["La", 0.6347, 0.5572, 0.1008], ["La", 0.4581, 0.1436, 0.8162], ["N", 0.5477, 0.9643, 0.5134], ["Hf", 0.2975, 0.4726, 0.1812], ["N", 0.4372, 0.3729, 0.2298], ["N", 0.9755, 0.3151, 0.1123], ["N", 0.1349, 0.753, 0.2527], ["O", 0.39, 0.6451, 0.6368], ["O", 0.9879, 0.993, 0.4676], ["O", 0.9601, 0.4253, 0.3879], ["La", 0.5734, 0.8709, 0.2973], ["Hf", 0.1077, 0.6438, 0.8044], ["Hf", 0.1779, 0.7061, 0.0716], ["Hf", 0.5479, 0.6152, 0.525], ["O", 0.9359, 0.6897, 0.3743], ["O", 0.8207, 0.1518, 0.163], ["N", 0.9114, 0.9956, 0.9613], ["La", 0.3913, 0.4991, 0.8356], ["O", 0.2015, 0.3578, 0.5395], ["Hf", 0.5444, 0.8281, 0.9092], ["Hf", 0.8964, 0.1835, 0.9933], ["O", 0.7427, 0.5548, 0.5179], ["O", 0.8317, 0.5075, 0.2089], ["O", 0.3557, 0.9027, 0.252], ["O", 0.5968, 0.9432, 0.7682], ["O", 0.2331, 0.1147, 0.144], ["O", 0.5209, 0.8813, 0.0767], ["O", 0.8283, 0.3466, 0.936], ["Hf", 0.7687, 0.644, 0.3425], ["Hf", 0.6383, 0.1651, 0.1294], ["O", 0.3205, 0.2891, 0.7383], ["O", 0.9503, 0.6638, 0.7077], ["O", 0.4541, 0.7352, 0.4288], ["Hf", 0.9333, 0.0896, 0.6181], ["O", 0.5388, 0.6504, 0.9139], ["O", 0.9266, 0.934, 0.2389], ["La", 0.1077, 0.3174, 0.751], ["O", 0.8107, 0.5966, 0.9852], ["Hf", 0.3335, 0.2212, 0.5537], ["La", 0.0226, 0.7887, 0.5511], ["O", 0.0396, 0.7406, 0.9511], ["O", 0.8458, 0.9284, 0.6908], ["O", 0.6739, 0.3325, 0.1744], ["O", 0.2066, 0.5121, 0.717], ["O", 0.2724, 0.3801, 0.0172], ["La", 0.8684, 0.8082, 0.0768], ["N", 0.7236, 0.3009, 0.4202], ["Hf", 0.7086, 0.2885, 0.812], ["O", 0.5993, 0.5568, 0.3395], ["Hf", 0.1008, 0.2803, 0.4066], ["O", 0.0844, 0.0822, 0.7027], ["O", 0.7167, 0.7891, 0.4451], ["O", 0.8466, 0.1565, 0.7744], ["O", 0.0767, 0.1882, 0.9328], ["O", 0.7754, 0.0528, 0.5079], ["Hf", 0.8475, 0.0532, 0.3335], ["Hf", 0.0691, 0.5884, 0.318], ["La", 0.1313, 0.9705, 0.301], ["Hf", 0.8313, 0.3966, 0.5269], ["O", 0.204, 0.8917, 0.0526], ["Hf", 0.7683, 0.9968, 0.8501], ["O", 0.7235, 0.8299, 0.9212], ["O", 0.264, 0.555, 0.3502], ["N", 0.6826, 0.1374, 0.9511], ["O", 0.9682, 0.267, 0.5734], ["O", 0.2276, 0.8466, 0.4583], ["Hf", 0.682, 0.883, 0.5962], ["O", 0.961, 0.1911, 0.3329], ["Hf", 0.948, 0.4838, 0.0323], ["N", 0.7067, 0.7292, 0.1965]]}, "structure_after_r2scan": {"lattice_angstrom": [[11.298, 0.095, 0.247], [0.095, 11.284, -0.317], [0.247, -0.317, 11.005]], "sites_fractional": [["O", 0.1249, 0.6209, 0.5102], ["La", 0.1092, 0.9582, 0.8804], ["N", 0.1971, 0.328, 0.2529], ["O", 0.0317, 0.4831, 0.8724], ["Hf", 0.3511, 0.2092, 0.2665], ["La", 0.3533, 0.8704, 0.6167], ["N", 0.4663, 0.2206, 0.4198], ["Hf", 0.2807, 0.5298, 0.5441], ["O", 0.5981, 0.7459, 0.6786], ["O", 0.7809, 0.4098, 0.7127], ["Hf", 0.6134, 0.1425, 0.4966], ["O", 0.6685, 0.0619, 0.29], ["O", 0.2559, 0.6354, 0.9171], ["O", 0.3463, 0.0768, 0.6566], ["N", 0.46, 0.4668, 0.5152], ["Hf", 0.3046, 0.7362, 0.3254], ["Hf", 0.367, 0.9589, 0.0779], ["Hf", 0.5525, 0.3842, 0.3668], ["N", 0.0926, 0.5454, 0.1376], ["Hf", 0.1542, 0.2627, 0.0763], ["O", 0.3455, 0.6411, 0.1508], ["O", 0.6101, 0.2008, 0.6756], ["La", 0.7685, 0.6222, 0.7726], ["Hf", 0.8499, 0.3312, 0.2526], ["N", 0.2285, 0.1476, 0.41], ["O", 0.1636, 0.7981, 0.7321], ["O", 0.551, 0.3622, 0.8818], ["O", 0.4688, 0.1031, 0.1473], ["O", 0.3875, 0.9421, 0.89], ["La", 0.6378, 0.5567, 0.094], ["La", 0.4571, 0.1457, 0.8177], ["N", 0.5442, 0.9784, 0.5135], ["Hf", 0.3009, 0.4648, 0.1796], ["N", 0.4399, 0.3633, 0.2218], ["N", 0.9796, 0.3159, 0.1071], ["N", 0.1368, 0.7493, 0.2664], ["O", 0.3835, 0.6524, 0.6411], ["O", 0.9831, 0.9947, 0.453], ["O", 0.9587, 0.4251, 0.3933], ["La", 0.5687, 0.8766, 0.2985], ["Hf", 0.1074, 0.6445, 0.8055], ["Hf", 0.1773, 0.6993, 0.0779], ["Hf", 0.5458, 0.6272, 0.5289], ["O", 0.9293, 0.6902, 0.3915], ["O", 0.8195, 0.1594, 0.161], ["N", 0.9104, 0.9973, 0.9567], ["La", 0.395, 0.4976, 0.8285], ["O", 0.2072, 0.3576, 0.5359], ["Hf", 0.5474, 0.8189, 0.8836], ["Hf", 0.898, 0.1876, 0.9866], ["O", 0.7386, 0.5573, 0.5353], ["O", 0.8353, 0.5067, 0.2085], ["O", 0.3581, 0.8907, 0.249], ["O", 0.5987, 0.9631, 0.772], ["O", 0.2446, 0.1129, 0.1244], ["O", 0.5219, 0.8641, 0.0599], ["O", 0.8207, 0.3505, 0.9491], ["Hf", 0.7674, 0.6458, 0.343], ["Hf", 0.6379, 0.1705, 0.1362], ["O", 0.3263, 0.296, 0.7352], ["O", 0.9532, 0.6737, 0.7178], ["O", 0.4498, 0.7386, 0.431], ["Hf", 0.93, 0.0893, 0.6139], ["O", 0.5547, 0.6402, 0.9001], ["O", 0.9288, 0.9344, 0.2243], ["La", 0.1138, 0.3274, 0.7508], ["O", 0.8136, 0.5983, 0.9824], ["Hf", 0.3309, 0.2128, 0.5507], ["La", 0.028, 0.8048, 0.5648], ["O", 0.0429, 0.74, 0.9624], ["O", 0.8365, 0.9303, 0.6774], ["O", 0.6743, 0.3382, 0.1901], ["O", 0.2083, 0.5115, 0.7155], ["O", 0.2705, 0.3736, 0.0099], ["La", 0.8605, 0.8086, 0.0658], ["N", 0.7263, 0.3036, 0.4245], ["Hf", 0.7056, 0.2921, 0.8223], ["O", 0.6078, 0.5543, 0.3411], ["Hf", 0.101, 0.2791, 0.4063], ["O", 0.0674, 0.0294, 0.6876], ["O", 0.6886, 0.7757, 0.4552], ["O", 0.8472, 0.1593, 0.7793], ["O", 0.0815, 0.1837, 0.9197], ["O", 0.7737, 0.0552, 0.5049], ["Hf", 0.8522, 0.0574, 0.326], ["Hf", 0.068, 0.5924, 0.3287], ["La", 0.1344, 0.9655, 0.295], ["Hf", 0.8287, 0.3999, 0.5339], ["O", 0.2067, 0.8834, 0.0648], ["Hf", 0.7695, 0.9981, 0.849], ["O", 0.7252, 0.8273, 0.901], ["O", 0.2665, 0.5529, 0.3505], ["N", 0.6817, 0.1423, 0.9552], ["O", 0.9739, 0.2652, 0.5769], ["O", 0.2271, 0.8543, 0.4652], ["Hf", 0.6717, 0.8963, 0.597], ["O", 0.9676, 0.1907, 0.3237], ["Hf", 0.9482, 0.4847, 0.0379], ["N", 0.7092, 0.7299, 0.2003]]}, "run_times": ["r²SCAN and HSE06 on the channel's crystal in our DFT code (4 atoms): 11 s on 16 vCPUs (Intel Xeon).", "melt, quench and vibrations of the glass with PET-MAD, 6 runs (99 atoms): 1,258 to 2,766 s each on 4 vCPUs (AMD EPYC, Intel Xeon).", "r²SCAN relaxation of the glass in our DFT code, 6 runs (99 atoms): 297 to 1,242 s each on 16 vCPUs (Intel Xeon).", "levels of the glass in our DFT code, once with HSE06 and twice with dielectric-dependent PBE0, 6 runs (99 atoms): 712 to 1,100 s each on 16 vCPUs (Intel Xeon).", "melt and quench of the insulator on the channel with PET-MAD, 10 runs (283 atoms): 1,078 to 2,027 s each on 16 vCPUs (AMD EPYC, Intel Xeon).", "r²SCAN relaxation of the stack in our DFT code, 10 runs (373 atoms): 507 to 1,505 s each on 16 vCPUs (Intel Xeon)."]}